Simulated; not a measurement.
{"formula": "TiPdAs", "space_group": "Pnma", "property": "magnetic ground state among collinear orders", "method": {"name": "r²SCAN", "program": "dft", "known_error": "On metals with no moment on V to Ni or in an f shell in our tests, it told rightly whether a magnet has a net moment or is an antiferromagnet in 4 of 7, gave moments to 7 of 18 that have no magnetic order, and made weak magnets' moments several times too large. Its competing phases and elements may have used any of our builds. Put on one zero, their energies agreed within 0.13 meV per atom in nine of ten, but about one magnetic run in fifty ended in another state."}, "notes": ["The moments are spins alone, and a site's is that within a sphere whose radius is about 0.4 of its atom's shortest bond.", "The polarisation is averaged over about 0.1 eV.", "r²SCAN can give a metal moments that are too large, or that the real one lacks, and can choose the wrong order."], "caution": "Some of these results are doubtful; see the notes after them.", "values": {"magnetic_order": "ferromagnetic", "kind_of_order_is_decided_in_this_method": true, "net_moment_μB_per_formula_unit": 0.94, "magnetisation_T": 0.23, "site_moments_μB": {"Ti": 0.74, "Pd": 0.05, "As": -0.04}, "spin_polarisation_at_fermi_level_percent": 50, "list_of_orders": [{"order": "parallel spins", "energy_meV_per_magnetic_atom": 0}, {"order": "spins opposed in 1/8 of the Ti–Ti pairs at 3.37 Å and 1/4 at 5.29 Å", "energy_meV_per_magnetic_atom": 16.1}, {"order": "spins opposed in 1/4 of the Ti–Ti pairs at 3.37 Å and none at 5.29 Å (0.6 μB on Ti)", "energy_meV_per_magnetic_atom": 17.2}, {"order": "spins opposed in 1/4 of the Ti–Ti pairs at 3.37 Å and all at 5.29 Å (0.6 μB on Ti)", "energy_meV_per_magnetic_atom": 18.1}, {"order": "spins opposed in all of the Ti–Ti pairs at 3.37 Å and all at 5.29 Å (0.5 μB on Ti)", "energy_meV_per_magnetic_atom": 34}]}, "structure": {"cell": {"a": 6.36, "b": 3.9, "c": 7.599}, "sites": [["Ti", "4c", 0.0374, 0.25, 0.1782], ["Pd", "4c", 0.1415, 0.25, 0.5629], ["As", "4c", 0.2378, 0.25, 0.8766]], "relaxed_in": "r²SCAN", "starting_structure": "a calculated one from the Alexandria database"}, "ground_state": {"method": "r²SCAN", "program": "dft", "energy_above_hull_meV_per_atom": 36}, "notes_on_the_results": {"notes": ["By their coarse meshes of k-points, the list's energies can be several meV off.", "Learned potentials relaxed some other structures of this formula and put them higher, and DFT didn't calculate them, so one may still be lower.", "This is the lowest state found from 14 collinear starts. The list's distances and energies, per Ti, are from rougher runs with fewer k-points, on the structure relaxed from parallel spins. With the two compared states relaxed and with the full k-points, the best other state (spins opposed in half of the pairs at 3.37 Å and none at 5.29 Å) lies 15.6 meV per Ti higher. The list leaves out further states, from +19.4 up."]}}